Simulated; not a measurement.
{"material": "CoSn₂ on 6H-SiC(0001)", "family": "contacts to silicon carbide", "design": {"semiconductor": "6H-SiC", "face": "(0001)", "contact": "CoSn2"}, "name": "CoSn₂ on 6H-SiC(0001)", "semiconductor": "6H-SiC", "semiconductor_face": "(0001)", "contact": "CoSn2", "contact_structure": "relaxed from COD 1524261", "contact_space_group": "I4/mcm", "spin": "none, so any magnetic order is left out", "terminating_element": null, "segregated_element": null, "method": "Periodic cells of alternating semiconductor and contact, each with two interfaces and its own orientation of the contact, which takes the strain. The learned potential PET-MAD chose each cell's endings and arrangement. Our DFT code then relaxed all but the semiconductor's middle in r²SCAN (PAW, 480 eV). A barrier joins r²SCAN's Fermi level to the bulk's HSE06 band edges through the electrostatic potential in that middle, with spin–orbit coupling in the valence edge. It is the named face's, and the interface energy is the mean of that face's and the opposite one's. The interface energy is against the bulk semiconductor and the strained contact, whose strain energy is the learned potential's, at the chemical potentials given, which are in the middle of any range that is left free, and against the pure element for any added atoms. That with no reservoir has each cell at the potentials that favour it least, of those that the two crystals allow. A relaxation has settled once its forces are under 0.12 eV/Å and the next step promises under 0.03 eV, or once they are under 0.35 eV/Å and two steps have gained under 0.03 eV.", "check_against_measurements": {"summary": "This method failed its comparison with measurements on such contacts. Against 8 published barriers of cleanly laid or reacted contacts on bare 6H-SiC, it was 0.39 eV off (root mean square), and 0.18 eV too high on average. Seven more, on oxygen-covered 3C-SiC, were 0.71 eV too low. Over all 15, the difference between two contacts was 0.51 eV off, which is worse than the 0.41 eV of predicting none, and had the right sign in only 12 of 23 pairs that differ by 0.2 eV or more. Most compounds, and interface energies, are unchecked. The calculated gaps are 0.11 to 0.14 eV under the measured ones in Hara's thesis (Kyoto University). So these values are this method's, and aren't known to be a real contact's.", "properties": {}}, "notes": ["with one cell, the barrier is that of the arrangement found, and another search could give a different one", "on this polar face the barrier is rough, as the potential's slope in the semiconductor's middle is followed in a straight line to the face", "every interface is clean and at 0 K; the search lets the outer 3 to 4 Å of each crystal mix, which for a reactive metal can take up most or all of the contact, as that may be only 11 Å thick", "the search is short and can miss the lowest arrangement, and the barriers have no image lowering or band bending", "the k-mesh is shifted to leave out the zone's centre, so states at a band's very edge aren't sampled; a negative barrier means that the Fermi level lies in the band, and its size is rough", "VASP supplied the band edges' small steps from the k-mesh to the true extrema, and the spin–orbit shift", "the search could add or remove outer atoms, so the element that meets the contact needn't be the one that usually ends this face"], "electron_barrier_eV": 1.31, "hole_barrier_eV": 1.6, "hse06_band_gap_eV": 2.91, "interface_energy_J_per_m2": 1.27, "interface_energy_with_no_reservoir_J_per_m2": 1.52, "values_are": "means over the cells", "cells_without_a_result": 0, "barrier_standard_error_eV": 0.27, "barrier_standard_error_is": "from the 0.27 eV by which such a contact's cells usually scatter", "chemical_potentials_against_the_elements_eV": {"Si": -0.36, "C": -0.36, "Co": 0.03, "Sn": 0.03}, "cells": [{"contact_face": "(110)", "contact_strains_percent": [3.4, -1.9], "area_angstrom2": 24.6, "formula": "C24Co10Si26Sn12", "electron_barrier_eV": 1.31, "hole_barrier_eV": 1.6, "interface_energy_J_per_m2": 1.27, "rough_electron_barrier_at_the_opposite_face_eV": 1.41, "k_mesh": [6, 6, 1], "largest_force_eV_per_angstrom": 0.039, "relaxation_settled": true, "thickest_mixed_layer_angstrom": 0.0, "contact_atoms": 22, "contact_atoms_over_3.6_angstrom_from_the_semiconductors": 14, "structure_from_the_learned_potential": {"lattice_angstrom": [[0.0, 5.329, 0.0], [-4.615, -2.664, 0.0], [0.477, 2.354, 36.644]], "species": ["Sn", "Sn", "Co", "Sn", "Co", "Co", "Si", "Si", "C", "C", "C", "Si", "Si", "Si", "C", "C", "C", "Si", "Si", "Si", "C", "C", "C", "Si", "Si", "Si", "C", "C", "C", "Si", "Si", "Si", "C", "C", "C", "Si", "Si", "Si", "C", "C", "C", "Si", "Si", "Si", "C", "C", "C", "Si", "Si", "Si", "C", "C", "C", "Si", "Si", "Si", "Co", "Co", "Co", "Sn", "Sn", "Sn", "Sn", "Co", "Co", "Sn", "Sn", "Sn", "Sn", "Co", "Co", "Sn"], "cartesian_positions_angstrom": [[-4.592, -0.891, -13.307], [-3.103, 1.775, -13.307], [-1.54, 1.754, -11.188], [-1.539, -0.891, -10.513], [-3.864, 0.451, -11.151], [-3.829, -2.213, -11.152], [-3.066, 1.774, -9.635], [-0.011, 1.774, -9.635], [-1.539, -0.89, -7.959], [-3.074, 1.776, -7.809], [-0.004, 1.776, -7.809], [-0.038, -0.023, -7.243], [-3.04, -0.024, -7.244], [-1.54, 2.708, -7.24], [-3.07, -0.005, -5.346], [-0.009, -0.005, -5.346], [-1.54, 2.674, -5.344], [-0.001, 1.776, -4.724], [-1.539, 4.441, -4.711], [-3.078, 1.776, -4.724], [0.0, 1.776, -2.831], [-1.538, 4.441, -2.831], [-3.077, 1.776, -2.831], [-1.538, 0.888, -2.204], [-3.077, -1.776, -2.204], [0.0, 3.553, -2.204], [-1.538, 0.888, -0.317], [-3.077, -1.776, -0.317], [0.0, 3.553, -0.317], [-3.077, 0.0, 0.314], [0.0, 0.0, 0.314], [-1.538, 2.664, 0.314], [-3.077, 0.0, 2.206], [0.0, 0.0, 2.206], [-1.538, 2.664, 2.206], [-1.538, 0.888, 2.831], [-3.077, -1.776, 2.831], [0.0, 3.553, 2.831], [-1.537, 0.89, 4.721], [-3.077, -1.777, 4.72], [-0.002, 3.555, 4.72], [0.004, 1.78, 5.349], [-1.543, 4.443, 5.349], [-3.077, 1.774, 5.348], [-3.077, 1.77, 7.236], [-1.547, 4.442, 7.239], [-4.606, -0.882, 7.239], [-4.618, 2.662, 7.852], [-1.54, 2.663, 7.862], [-3.07, 0.007, 7.89], [-4.62, 2.668, 9.725], [-1.529, 2.654, 9.742], [-3.04, 0.015, 9.828], [-4.591, -0.892, 10.319], [-3.093, 1.827, 10.432], [-1.502, 4.405, 10.471], [-3.411, 0.034, 12.088], [-3.37, 2.751, 12.516], [-1.088, 4.18, 12.653], [-1.088, 1.484, 12.914], [-4.089, 1.424, 14.553], [-2.674, -1.179, 14.558], [-1.063, 1.461, 15.956], [-3.371, 2.795, 16.743], [-3.37, 0.135, 16.71], [-1.066, 4.126, 17.453], [-2.588, 1.462, 18.939], [-4.154, -1.198, 18.94], [-1.062, 4.128, 20.403], [-3.372, 0.132, 21.119], [-3.37, 2.797, 21.123], [-1.065, 1.464, 21.902]]}, "structure_relaxed_in_r2scan": {"lattice_angstrom": [[0.0, 5.329, 0.0], [-4.615, -2.664, 0.0], [0.481, 2.351, 36.66]], "species": ["Sn", "Sn", "Co", "Sn", "Co", "Co", "Si", "Si", "C", "C", "C", "Si", "Si", "Si", "C", "C", "C", "Si", "Si", "Si", "C", "C", "C", "Si", "Si", "Si", "C", "C", "C", "Si", "Si", "Si", "C", "C", "C", "Si", "Si", "Si", "C", "C", "C", "Si", "Si", "Si", "C", "C", "C", "Si", "Si", "Si", "C", "C", "C", "Si", "Si", "Si", "Co", "Co", "Co", "Sn", "Sn", "Sn", "Sn", "Co", "Co", "Sn", "Sn", "Sn", "Sn", "Co", "Co", "Sn"], "cartesian_positions_angstrom": [[-4.593, -0.888, -13.299], [-3.099, 1.776, -13.299], [-1.538, 1.781, -11.184], [-1.538, -0.89, -10.458], [-3.839, 0.439, -11.164], [-3.851, -2.224, -11.164], [-3.076, 1.775, -9.634], [-0.0, 1.776, -9.634], [-1.539, -0.89, -7.948], [-3.074, 1.776, -7.81], [-0.004, 1.776, -7.81], [-0.035, -0.02, -7.244], [-3.043, -0.02, -7.243], [-1.539, 2.704, -7.239], [-3.07, -0.004, -5.345], [-0.008, -0.004, -5.346], [-1.539, 2.673, -5.343], [-0.0, 1.776, -4.724], [-1.539, 4.441, -4.712], [-3.077, 1.776, -4.724], [0.0, 1.776, -2.831], [-1.538, 4.441, -2.831], [-3.077, 1.776, -2.831], [-1.538, 0.888, -2.204], [-3.077, -1.776, -2.204], [0.0, 3.553, -2.204], [-1.538, 0.888, -0.317], [-3.077, -1.776, -0.317], [0.0, 3.553, -0.317], [-3.077, 0.0, 0.314], [0.0, 0.0, 0.314], [-1.538, 2.664, 0.314], [-3.077, 0.0, 2.206], [0.0, 0.0, 2.206], [-1.538, 2.664, 2.206], [-1.538, 0.888, 2.831], [-3.077, -1.776, 2.831], [0.0, 3.553, 2.831], [-1.537, 0.887, 4.721], [-3.077, -1.779, 4.719], [-0.003, 3.553, 4.72], [0.004, 1.778, 5.346], [-1.544, 4.441, 5.347], [-3.078, 1.771, 5.344], [-3.08, 1.771, 7.233], [-1.547, 4.441, 7.24], [-4.609, -0.882, 7.235], [-4.618, 2.665, 7.852], [-1.543, 2.66, 7.862], [-3.073, 0.006, 7.887], [-4.623, 2.665, 9.726], [-1.534, 2.643, 9.741], [-3.044, 0.007, 9.826], [-4.6, -0.899, 10.326], [-3.099, 1.82, 10.427], [-1.498, 4.395, 10.476], [-3.401, 0.025, 12.12], [-3.376, 2.767, 12.499], [-1.081, 4.174, 12.643], [-1.108, 1.477, 12.909], [-4.089, 1.422, 14.54], [-2.641, -1.184, 14.562], [-1.052, 1.465, 15.931], [-3.365, 2.794, 16.737], [-3.361, 0.138, 16.738], [-1.058, 4.13, 17.449], [-2.587, 1.46, 18.934], [-4.143, -1.197, 18.93], [-1.057, 4.128, 20.418], [-3.368, 0.13, 21.14], [-3.366, 2.796, 21.146], [-1.06, 1.463, 21.867]]}}], "notes_on_the_results": {"notes": ["the search could add or remove atoms at the chemical potentials given, as if from a reservoir, and the interface energy includes what that gained; had the two crystals been their only source, with pure elements left over, the same cells would give 1.52 J/m², or less if those elements reacted in turn"]}, "run_times": ["structure search with the learned potential PET-MAD, 3 runs (72 to 149 atoms): 398 to 514 s each on 16 vCPUs (AMD EPYC).", "r²SCAN relaxation in our DFT code (72 atoms): 60 s on 16 vCPUs (AMD EPYC).", "r²SCAN single point in our DFT code (72 atoms): 317 s on 16 vCPUs (Intel Xeon)."]}